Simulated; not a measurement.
{"formula": "Sr2HfMoO6", "space_group": "P2_1/c", "property": "lattice thermal conductivity", "of": {"temperature_K": 300}, "method": {"name": "the phonons' Boltzmann equation with three-phonon, four-phonon and isotope scattering but none by spins, and wave-like tunnelling between branches, on forces from r²SCAN+U", "program": "The DFT code, phono3py 4.13 and FourPhonon 1.3, with our own scripts for the force constants", "known_error": "Our test against measurement left out runs that failed such a check."}, "notes": ["The crystal is taken as perfectly ordered, and any mixing of its elements on one kind of site, as in a solid solution, would usually lower the conductivity, and greatly if their masses differ widely.", "An element's sites are numbered in the order in which the structure lists them.", "Wavevectors q are in the reciprocal axes of the conventional cell.", "The values leave out spin–orbit coupling.", "The remaining notes are on the crystal's structure and ground state.", "The gap in r²SCAN+U may be too narrow, but a U on Mo or W can also open a gap in a crystal that is really a metal.", "r²SCAN+U can choose the wrong magnetic order, or give one to a crystal that really has none."], "caution": "Some of these results are doubtful; see the notes after them.", "values": {"conductivity_W_per_m_K": null}, "structure": {"cell": {"a": 5.757, "b": 5.746, "c": 9.866, "beta": 125.54}, "sites": [["Sr", "4e", 0.2436, 0.0219, 0.7497], ["Hf", "2a", 0, 0, 0], ["Mo", "2d", 0.5, 0, 0.5], ["O", "4e", 0.1853, 0.2256, 0.4643], ["O", "4e", 0.247, 0.7288, 0.4671], ["O", "4e", 0.3182, 0.0103, 0.2542]], "relaxed_in": "r²SCAN+U (U = 2.7 eV on Mo)", "starting_structure": "a calculated one from the Alexandria database"}, "ground_state": {"method": "r²SCAN+U", "program": "dft", "energy_above_hull_meV_per_atom": 7, "magnetic_order": "antiferromagnetic"}, "notes_on_the_results": {"notes": ["Those differ slightly, which adds to the error of any difference between the runs, and can by itself fail a check.", "The conductivity isn't settled, since the fitted force constants miss the cubic forces by 46.3%, where the limit is 25%. That is a failure of the fit, which in a magnet or a metal can come of the electrons changing their state as the atoms move.", "The solution itself came to 4.88 W/(m K), as a mean over directions. That and the figures below may be far off, and count as no values. The force constants were fitted to the forces in 36 randomly displaced supercells, with Born charges found by perturbation theory with PBEsol+U, on the crystal as relaxed in that, with a U of 4.38 eV on Mo.", "By direction, the solution came to 4.84 W/(m K) along a, 4.65 along b and 5.15 along c.", "The forces are those of the antiferromagnetic state that was calculated, at 0 K. Its spins or orbitals then have less symmetry than the crystal, so the fit averages the force constants over their domains, and misses the harmonic forces by 1.5%. Heat that the spins carry is left out, and so is their scattering of phonons. That scattering would lower the lattice's part, above all where the spins are disordered. In our test at 300 K, MnF₂, MnO and MnTe, and NiO and Fe₂O₃ with a U, came out at 0.7 to 1.4 times their measured conductivities, but Cr₂O₃ at 3.4 times.", "The heat capacity is 2.55 MJ/(m³ K). In displacements as large as classical thermal motion's, the cubic forces are 16% of the harmonic ones. The strongest bonds set that figure, which says little of a loosely held atom. Over all the modes, most of which carry little heat, the phonons' widths are on average 2.2% of their frequencies. Four-phonon collisions make 7% of the scattering of those that carry the heat.", "Half of the heat is carried by phonons below 65 cm⁻¹, and nine tenths below 180, in a spectrum that reaches 813 and whose widest gap runs from 444 to 496. Half is carried by free paths of over 31 nm, in modes that hold 0.62% of the heat capacity. Half is carried by phonons that are faster than 2.9 km/s, and half by those that live longer than 10 ps. These medians follow whichever modes still carry the heat, so more scattering can raise them.", "By frequency, in steps of 50 cm⁻¹ from zero, the shares of the heat are 30, 40, 13, 8, 3 and 2%, with 5% above 300. By branch, counted from the lowest at each wavevector, the first 6 carry 23, 21, 22, 1, 2 and 2%, and the other 54 together 29%.", "These are the 8 modes with the largest shares of the heat on this mesh of 315 wavevectors, each with its number of equivalent wavevectors, its frequency, speed and lifetime, and their joint share: branch 3 at q = (0, 1/9, 0), ×2, 40 cm⁻¹, 6.0 km/s, 32 ps, 3.7%; branch 3 at q = (0, 0, 1/5), ×2, 57 cm⁻¹, 6.4 km/s, 20 ps, 3.6%; branch 3 at q = (0, 1/9, 1/5), ×4, 66 cm⁻¹, 5.9 km/s, 14 ps, 3.5%; branch 3 at q = (1/7, 0, −1/5), ×2, 51 cm⁻¹, 5.7 km/s, 22 ps, 3.2%; branch 2 at q = (0, 0, 1/5), ×2, 30 cm⁻¹, 3.4 km/s, 56 ps, 2.9%; branch 3 at q = (1/7, 0, 0), ×2, 61 cm⁻¹, 5.6 km/s, 18 ps, 2.5%; branch 1 at q = (1/7, 1/9, −1/5), ×4, 32 cm⁻¹, 3.0 km/s, 35 ps, 2.3%; branch 3 at q = (1/7, 1/9, −1/5), ×4, 67 cm⁻¹, 5.7 km/s, 9.4 ps, 2.2%. The modes nearest Γ also stand for the longer waves that the mesh misses, so their shares, and those of the lowest frequencies, depend on the mesh.", "It would be 7% higher without four-phonon scattering, the same with one isotope of each element, and the same by relaxation times, which treat every collision as resisting the flow. Tunnelling between modes gives 11% of it, or 0.52 W/(m K), which is left out of the shares of the heat above. Our own correction for the longest sound waves, which phono3py's mesh samples poorly, gives 15% of the conductivity. In grains of 100 nm, whose walls scatter every phonon, it is 3.50 W/(m K), or 72% as much. That includes 0.52 W/(m K) of tunnelling, which was calculated again with the walls' scattering added to the modes' widths. Of the heat in those grains, tunnelling aside, half is carried below 78 cm⁻¹ and nine tenths below 236, and the lowest three branches carry 52%. With tunnelling, the conductivity within such a grain is 3.55 W/(m K) along a, 3.41 along b and 3.58 along c. Tunnelling isn't calculated again for the mean values without four-phonon scattering and with one isotope of each element, but is held at 0.52 W/(m K).", "By the fitted force constants, the lowest optical mode at Γ is 80 cm⁻¹, moving the atoms mostly along b, with 65% of its kinetic energy on Sr and 35% on O (18% on O1 and 16% on O2); and the lowest mode of the waves that double the cell, at q = (0, 0, 1/2), is 56 cm⁻¹, with 43% of its kinetic energy on Sr, 30% on Hf, 15% on O and 13% on Mo. A mode can be low because its atoms are heavy, so these shares needn't show which atom is held most loosely.", "A separate calculation of its harmonic spectrum, by frozen waves, found no imaginary mode at its own wavevectors."]}, "run_times": {"this_property": ["Drawing of randomly displaced supercells: 2 s on 4 vCPUs (AMD EPYC).", "r²SCAN+U single point, 37 runs (spin-polarised): from 85 s (120 atoms, 4 k-points) to 33 min (160 atoms, 4 k-points) on 16 vCPUs (Intel Xeon), summing to 6.4 h.", "r²SCAN+U single point, with its SCF unconverged, 2 runs (spin-polarised): 11 min (120 atoms, 4 k-points) and 58 min (200 atoms, 2 k-points) on 16 vCPUs (Intel Xeon).", "r²SCAN+U single point, with its SCF unconverged (200 atoms, 4 k-points, spin-polarised): 39 min on 32 vCPUs (Intel Xeon).", "r²SCAN+U single point, 3 runs (spin-polarised): from 39 min (120 atoms, 4 k-points) to 3.5 h (200 atoms, 4 k-points) on 32 vCPUs (AMD EPYC), summing to 5.4 h.", "PBEsol+U single point, 3 runs (40 atoms, spin-polarised): from 22 s (16 k-points) to 56 s (90 k-points) on 16 vCPUs (Intel Xeon), summing to 1.8 min.", "PBEsol+U search for the lowest filling of the orbitals (40 atoms, 4 k-points, spin-polarised, light settings): 1.9 min on 4 vCPUs (AMD EPYC).", "PBEsol+U relaxation (40 atoms, 16 k-points, spin-polarised, 10 steps): 45 s on 16 vCPUs (Intel Xeon).", "PBEsol+U single point with band energies, 2 runs (40 atoms, 90 k-points, spin-polarised): 82 s (bands at 36 k-points) and 2.2 min (bands at 79 k-points) on 16 vCPUs (Intel Xeon).", "PBEsol+U DFPT permittivity and Born charges with their ground state (40 atoms, 48 k-points, further k-points of its own for the field's response, spin-polarised): 8.7 min on 16 vCPUs (Intel Xeon).", "phono3py and FourPhonon, phonon Boltzmann transport with three-phonon scattering and randomly sampled four-phonon processes, after a fit of force constants to given forces (20 atoms, 315 three-phonon q-points): 5.2 min on 16 vCPUs (Intel Xeon).", "Together these used 319 vCPU-hours."]}}